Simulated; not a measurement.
{"material": "amorphous Si₃₉Y₃₄Al₂₇ oxynitride with 39% N", "family": "silicate, aluminate and oxynitride glasses", "design": {"Al": 27, "Mg": 0, "Sr": 0, "La": 0, "Y": 34, "Sc": 0, "Ta": 0, "Ti": 0, "nitrogen": 39}, "nominal_atomic_percent": {"Si": 16.13, "Y": 14.06, "Al": 11.16, "O": 35.78, "N": 22.87}, "method": "A learned potential (a NEP fitted to r²SCAN) cooled 16 melts of about 399 atoms from 3775 K at 7 K/ps in LAMMPS. Anions were kept from pairing in the melts, and any percentage of N in the name is of the anions. The densities and neighbours are the potential's, at 300 K, over the 16 that stayed amorphous. The mean coordination counts the anions around a cation, which lie within 2.4 Å of Al, 2.1 Å of Si and 3 Å of Y, or 0.1 Å more for nitrogen. The neighbours are counted in the same way. The rest are means over small cells, which the potential quenched faster. r²SCAN in the DFT code relaxed the atoms without spin, in a cell whose volume the potential had set, and HSE06 was run on the result. A gap lies between a cell's highest filled and lowest empty levels at Γ, so tail and defect states count. The formation energy is from the elements' crystals and O₂ and N₂ molecules, with no correction. The quench is many orders of magnitude faster than any real melt's, and the glass has no hydrogen or pores, so a deposited film may be denser or lighter. This composition may crystallise, unmix or lose nitrogen when it is really melted.", "check_against_measurements": {"summary": "This method's density was compared with 56 measurements on bulk silicate, aluminate and oxynitride glasses, of which 23 were new after the potential's last refit. It was 4% low on average and 11% low at worst, in the only glass with Ta, and a change between two glasses was off by 3.7% (root mean square). Only one glass had Ti, and every one with nitrogen also had Mg, Sr, Sc, Y or La. The number density is the same quantity over the known mean mass, so it has the same errors. No deposited film was compared, and nor was any gap, formation energy or coordination number.", "properties": {"density": {"bar": "met", "least_change_taken_as_resolved": "8%"}, "number density": {"bar": "met", "least_change_taken_as_resolved": "8%"}}}, "density_g_per_cm3": {"mean": 3.807, "standard_error": 0.008}, "atoms_per_nm3": {"mean": 79.137, "standard_error": 0.161}, "mean_coordination": {"mean": 4.908, "standard_error": 0.012}, "formation_energy_ev_per_atom": {"mean": -2.513, "standard_error": 0.004}, "r2scan_gap_ev": {"mean": 3.384, "standard_error": 0.119}, "hse06_gap_ev": {"mean": 4.233, "standard_error": 0.118}, "each_glass_density_g_per_cm3": [3.812, 3.846, 3.755, 3.787, 3.786, 3.813, 3.79, 3.818, 3.802, 3.834, 3.883, 3.829, 3.79, 3.82, 3.789, 3.755], "neighbours": {"Al": {"O": {"number": 2.467, "distance_angstrom": 1.816}, "N": {"number": 1.727, "distance_angstrom": 1.894}}, "Si": {"O": {"number": 1.661, "distance_angstrom": 1.664}, "N": {"number": 2.341, "distance_angstrom": 1.729}}, "Y": {"O": {"number": 4.431, "distance_angstrom": 2.38}, "N": {"number": 2.084, "distance_angstrom": 2.506}}}, "small_cells": {"asked": 6, "relaxed": 6, "with_hse06": 6, "whose_relaxation_ended_early": 0, "with_crystalline_order": 0}, "run_times": ["a learned potential's quench at 7 K/ps in LAMMPS, 4 melts to a run, 4 runs (399 atoms): 3,060 to 6,453 s each on 4 vCPUs (AMD EPYC).", "a learned potential's quench of 6 small cells in LAMMPS (80 atoms): 383 s on 4 vCPUs (AMD EPYC).", "r²SCAN relaxation, 6 runs (80 to 82 atoms): 34 to 59 s each on 16 vCPUs (Intel Xeon).", "r²SCAN single point, 6 runs (80 to 82 atoms): 6 to 14 s each on 16 vCPUs (AMD EPYC, Intel Xeon).", "HSE06 single point, 6 runs (80 to 82 atoms): 20 to 33 s each on 16 vCPUs (Intel Xeon)."]}